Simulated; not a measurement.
{"formula": "TbN", "space_group": "Fm-3m", "property": "surface energy and band edges", "of": {"face": "(2 1 0)", "termination": "TbN, with TbN at 1.10 Å beneath it as cut"}, "method": {"name": "r²SCAN on a slab, with HSE06 for the band edges that are marked so", "program": "our DFT code", "known_error": "In our tests on ten faces, ionisation energies were on average 0.4 eV off in HSE06 and 0.8 in r²SCAN, and up to 1.1 and 1.7 too low (MgO), and seven faces' affinities 0.3 and 0.4 eV off on average, and up to 0.9 and 1.2; the surface energy is untested."}, "notes": ["The cut breaks 22.1 Tb–N (2.46 Å) bonds per nm², for the two new faces together.", "The band edges leave out the 4f levels of Tb, which may really lie in the gap and set the ionisation energy or the affinity.", "The slab is bare and stoichiometric. A learned potential (PET-OMat) chose its cut and starting positions, from which r²SCAN relaxed it, with its middle held. A reconstruction may have been missed.", "The remaining notes are on the crystal's structure and ground state.", "Tb is calculated as trivalent, with its 4f electrons held in the core, so their moment and levels are left out. Its PAW file is pslibrary's, regenerated with an added f projector that was set by agreement with VASP."], "caution": "The crystal's structure or ground state is in some doubt; see the notes after the results.", "values": {"surface_energy_J_per_m2": 1.66, "ionisation_energy_eV": 3.33, "electron_affinity_eV": 3.01, "ionisation_energy_hse06_eV": 3.65, "electron_affinity_hse06_eV": 2.85, "gap_at_face_eV": 0.31, "tensile_surface_stress_averaged_over_directions_N_per_m": 0.5, "outer_atoms_move_out_from_slab_middle_A": {"Tb": -0.11, "N": -0.19}}, "structure": {"cell": {"a": 4.926}, "sites": [["Tb", "4a", 0, 0, 0], ["N", "4b", 0.5, 0.5, 0.5]], "relaxed_in": "r²SCAN", "starting_structure": "a measured one from the Crystallography Open Database", "slab": {"atoms": 38, "thickness_A": 20.9, "surface_cell": {"a": 4.93, "b": 6.03, "gamma": 114.1}}}, "ground_state": {"method": "r²SCAN", "program": "our DFT code", "energy_above_hull_meV_per_atom": 0, "magnetic_order_without_4f_moments": "none"}, "notes_on_the_results": {"notes": ["The remaining notes are on the crystal's structure and ground state.", "In r²SCAN, a gap as narrow as this crystal's is often half the real one, or less."]}, "run_times": {"this_property": ["The learned potential PET-OMat, first guess at the structure, which DFT may not use (2 atoms): 17 s on 4 vCPUs (Intel Xeon).", "The learned potential PET-OMat, screening and relaxations of candidate slabs, 3 runs (at most 128 atoms): from 21 s (1 face) to 30 s (7 faces) on 16 vCPUs, summing to 73 s.", "Our DFT code, r²SCAN relaxation in a fixed cell (12 atoms, 49 k-points, cell with vacuum, 4 steps): 19 s on 4 vCPUs (Intel Xeon).", "Our DFT code, r²SCAN relaxation in a fixed cell, 5 runs (cell with vacuum): from 8 s (18 atoms, 49 k-points, 3 steps) to 53 s (56 atoms, 16 k-points, 5 steps) on 16 vCPUs (Intel Xeon), summing to 2.5 min.", "Our DFT code, r²SCAN single point, 7 runs: from 7 s (12 atoms, 25 k-points, cell with vacuum) to 40 s (28 atoms, 16 k-points, cell with vacuum) on 4 vCPUs (Intel Xeon), summing to 2.4 min.", "Our DFT code, r²SCAN single point, 5 runs (cell with vacuum): from 13 s (40 atoms, 9 k-points) to 66 s (38 atoms, 36 k-points) on 16 vCPUs, summing to 2.9 min.", "Our DFT code, r²SCAN single point with band energies, 3 runs (cell with vacuum): from 8 s (18 atoms, 81 k-points, bands at 28 k-points) to 89 s (38 atoms, 36 k-points, bands at 26 k-points) on 16 vCPUs (Intel Xeon), summing to 2.4 min.", "Our DFT code, r²SCAN single point with band energies, 2 runs (2 atoms, bands at 1 k-point): 5 s (8×8×8 k-mesh) and 5 s (9×9×9 k-mesh) on 4 vCPUs (Intel Xeon).", "Our DFT code, HSE06 single point with band energies (2 atoms, 8×8×8 k-mesh, bands at 1 k-point): 10 s on 16 vCPUs (AMD EPYC).", "Our DFT code, HSE06 single point, 3 runs (cell with vacuum): from 33 s (12 atoms, 25 k-points) to 18 min (40 atoms, 9 k-points) on 16 vCPUs, summing to 23 min.", "Together these used 8.7 vCPU-hours.", "These runs were for 3 cuts of its faces together."]}}